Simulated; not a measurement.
{"formula": "Y3MnGaS7", "space_group": "P6_3", "property": "lattice thermal conductivity", "of": {"temperature_K": 300}, "method": {"name": "the phonons' Boltzmann equation with three-phonon, four-phonon and isotope scattering but none by spins, and wave-like tunnelling between branches, on forces from r²SCAN", "program": "The DFT code, phono3py 4.13 and FourPhonon 1.3, with our own scripts for the force constants", "known_error": "In our test of r²SCAN near 300 K on 44 crystals that are bonded in three dimensions, it lay typically 13% above single crystals' measured values and 50% above polycrystals', and one in ten was off by a factor of 2. None of those was a metal or a magnet, or held hydrogen."}, "notes": ["The crystal is taken as perfectly ordered, and any mixing of its elements on one kind of site, as in a solid solution, would usually lower the conductivity, and greatly if their masses differ widely.", "The conductivity is a mean over directions, for the perfect lattice as it is at 0 K, whether or not that survives to this temperature.", "The force constants were fitted to the forces in 58 randomly displaced supercells, with Born charges found by perturbation theory with PBEsol+U, on the crystal as relaxed in that, with a U of 3.9 eV on Mn.", "The forces are those of the antiferromagnetic state that was calculated, at 0 K. Heat that the spins carry is left out, and so is their scattering of phonons. That scattering would lower the lattice's part, above all where the spins are disordered. In our test at 300 K, MnF₂, MnO and MnTe, and NiO and Fe₂O₃ with a U, came out at 0.7 to 1.4 times their measured conductivities, but Cr₂O₃ at 3.4 times.", "The strongest bonds set the cubic forces' share, which says little of a loosely held atom.", "The carriers' medians are weighted by the heat that each mode carries, and that of the free path needn't be the product of the other two. These medians follow whichever modes still carry the heat, so more scattering can raise them.", "Branches are counted from the lowest at each wavevector.", "The phonons' mesh has 225 wavevectors, and a listed mode's share of the heat is that of all its equivalent wavevectors together. The modes nearest Γ also stand for the longer waves that the mesh misses, so their shares, and those of the lowest frequencies, depend on the mesh.", "Tunnelling between branches is in the conductivity, and is left out of the shares of the heat and of the medians.", "An element's sites are numbered in the order in which the structure lists them.", "The heat capacity and the diffusivity too are the vibrations' alone.", "Wavevectors q are in the reciprocal axes of the conventional cell.", "The remaining notes are on the crystal's structure and ground state.", "r²SCAN can choose the wrong magnetic order, or give one to a crystal that really has none."], "caution": "The crystal's structure or ground state is in some doubt; see the notes after the results.", "structure": {"cell": {"a": 9.693, "c": 6.147}, "sites": [["Y", "6c", 0.1516, 0.3794, 0], ["Mn", "2a", 0, 0, 0.3211], ["Ga", "2b", "1/3", "2/3", 0.4251], ["S", "2b", "1/3", "2/3", 0.7907], ["S", "6c", 0.0912, 0.5724, 0.2658], ["S", "6c", 0.1044, 0.2425, 0.587]], "relaxed_in": "r²SCAN", "starting_structure": "a guess, made by putting other elements into another crystal's structure, and relaxing or resizing it with learned potentials"}, "values": {"conductivity_W_per_m_K": 1.9, "conductivity_by_axis_W_per_m_K": {"a": 1.5, "b": 1.5, "c": 2.6}, "isotopically_pure_conductivity_W_per_m_K": 1.9, "conductivity_in_100_nm_grains_W_per_m_K": 1.4, "conductivity_by_axis_within_one_100_nm_grain_W_per_m_K": {"a": 1.1, "b": 1.1, "c": 1.9}, "frequency_below_which_heat_is_carried_in_100_nm_grains_cm-1": {"50%": 48, "90%": 132}, "percent_of_heat_by_the_lowest_three_branches_in_100_nm_grains": 74, "lattice_thermal_diffusivity_mm2_per_s": 1.0, "isochoric_heat_capacity_MJ_per_m3_K": 1.82, "heat_carriers": {"median_free_path_nm": 37, "median_speed_km_per_s": 2.7, "median_lifetime_ps": 10, "percent_of_heat_capacity_that_carries_half_the_heat": 0.43}, "frequency_below_which_heat_is_carried_cm-1": {"50%": 42, "90%": 98}, "percent_of_heat_by_frequency_cm-1": {"0 to 40": 42, "40 to 60": 33, "60 to 80": 10, "80 to 100": 5, "100 to 120": 2, "120 to 140": 1, "140 to 160": 3, "over 160": 4}, "percent_of_heat_by_branch": {"1": 31, "2": 26, "3": 25, "4": 2, "5": 1, "6": 1, "7 to 72": 14}, "modes_that_carry_the_most_heat": [{"branch": 3, "at": "q = (1/5, 0, 1/9)", "equivalent_wavevectors": 12, "frequency_cm-1": 51, "speed_km_per_s": 4.5, "lifetime_ps": 8.7, "percent_of_heat": 7.5}, {"branch": 3, "at": "q = (1/5, 0, 0)", "equivalent_wavevectors": 6, "frequency_cm-1": 40, "speed_km_per_s": 4.5, "lifetime_ps": 14, "percent_of_heat": 7.3}, {"branch": 1, "at": "q = (1/5, 0, 1/9)", "equivalent_wavevectors": 12, "frequency_cm-1": 28, "speed_km_per_s": 2.6, "lifetime_ps": 23, "percent_of_heat": 7.0}, {"branch": 3, "at": "q = (0, 0, 1/9)", "equivalent_wavevectors": 2, "frequency_cm-1": 31, "speed_km_per_s": 5.0, "lifetime_ps": 37, "percent_of_heat": 6.4}, {"branch": 2, "at": "q = (1/5, 0, 1/9)", "equivalent_wavevectors": 12, "frequency_cm-1": 30, "speed_km_per_s": 2.9, "lifetime_ps": 16, "percent_of_heat": 5.6}, {"branch": 1, "at": "q = (1/5, 0, 0)", "equivalent_wavevectors": 6, "frequency_cm-1": 24, "speed_km_per_s": 2.9, "lifetime_ps": 25, "percent_of_heat": 5.5}, {"branch": 2, "at": "q = (1/5, 0, 0)", "equivalent_wavevectors": 6, "frequency_cm-1": 25, "speed_km_per_s": 3.1, "lifetime_ps": 19, "percent_of_heat": 4.9}, {"branch": 1, "at": "q = (1/5, 0, 2/9)", "equivalent_wavevectors": 12, "frequency_cm-1": 41, "speed_km_per_s": 2.8, "lifetime_ps": 13, "percent_of_heat": 3.4}], "heat_capacity_weighted_anharmonic_linewidth_percent_of_frequency": 2.4, "cubic_forces_at_classical_thermal_displacements_percent_of_harmonic": 18, "four_phonon_percent_of_heat_carrying_phonons_scattering": 5, "tunnelling_percent_of_conductivity": 14}, "ground_state": {"method": "r²SCAN", "program": "dft", "energy_above_hull_meV_per_atom": 12, "magnetic_order": "antiferromagnetic"}, "notes_on_the_results": {"notes": ["The conductivity would be 4% higher without four-phonon scattering, and unchanged in the relaxation-time approximation.", "Our own correction for the longest sound waves, which phono3py's mesh samples poorly, gives 16% of the conductivity.", "The grains' walls are taken to scatter every phonon. The conductivity in grains includes 0.27 W/(m K) of tunnelling, which was calculated again with the walls' scattering added to the modes' widths. The values by axis within one grain include tunnelling.", "Tunnelling isn't calculated again for the mean values without four-phonon scattering and with one isotope of each element, but is held at 0.27 W/(m K).", "By the fitted force constants, the lowest optical mode at Γ is 64 cm⁻¹, moving the atoms mostly perpendicular to c, with 80% of its kinetic energy on Y and 19% on S; and the lowest mode of the waves that double the cell, at M, is 52 cm⁻¹, moving the atoms mostly perpendicular to c, with 55% of its kinetic energy on Y, 30% on S (15% on S3 and 13% on S2) and 10% on Mn. A mode can be low because its atoms are heavy, so these shares needn't show which atom is held most loosely.", "A separate calculation of its harmonic spectrum, by frozen waves, found no imaginary mode at its own wavevectors.", "The remaining notes are on the crystal's structure and ground state.", "Without a U, the gap in r²SCAN of a compound with moments on an open d shell can be several times too narrow."]}, "run_times": {"this_property": ["Drawing of randomly displaced supercells: 2 s on 4 vCPUs (AMD EPYC).", "r²SCAN single point, 62 runs (spin-polarised): from 18 s (72 atoms, 4 k-points) to 2.3 min (120 atoms, 12 k-points) on 16 vCPUs, summing to 38 min.", "PBEsol+U single point (24 atoms, 36 k-points, spin-polarised): 35 s on 4 vCPUs (AMD EPYC).", "PBEsol+U single point (24 atoms, 96 k-points, spin-polarised): 16 s on 16 vCPUs (AMD EPYC).", "PBEsol+U relaxation (24 atoms, 36 k-points, spin-polarised, 6 steps): 26 s on 16 vCPUs (AMD EPYC).", "PBEsol+U single point with band energies, 3 runs (24 atoms, 96 k-points, spin-polarised): from 44 s (bands at 51 k-points) to 68 s (bands at 98 k-points) on 16 vCPUs (AMD EPYC), summing to 2.8 min.", "PBEsol+U DFPT permittivity and Born charges with their ground state (24 atoms, 45 k-points, further k-points of its own for the field's response, spin-polarised): 94 s on 16 vCPUs (AMD EPYC).", "phono3py and FourPhonon, phonon Boltzmann transport with three-phonon scattering and randomly sampled four-phonon processes, after a fit of force constants to given forces (24 atoms, 225 three-phonon q-points): 2.8 min on 16 vCPUs (AMD EPYC).", "Together these used 12 vCPU-hours."]}}